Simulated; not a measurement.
{"formula": "C16H20FNO2", "space_group": "P1", "property": "spin–orbit splittings at the band edges", "method": {"name": "r²SCAN with spin–orbit coupling", "program": "dft", "known_error": "In our tests on 11 semiconductors with no atom heavier than tellurium, r²SCAN's split-off energies were typically 5% under the measured ones (in Carrier and Wei, arXiv:cond-mat/0403409), while its gaps are usually too narrow, and its spin splittings have had only one test against measurement (Sakano et al., arXiv:1205.3005)."}, "notes": ["The bands, and so the gap, were made self-consistent with spin–orbit coupling, with no atom moved.", "Coordinates of k are in the reciprocal axes of the conventional cell.", "The remaining notes are on the crystal's structure and ground state.", "In a crystal of molecules, the gap in r²SCAN+rVV10 was typically 35 to 45% narrower than by G₀W₀ in our tests."], "values": {"r²SCAN_gap_without_the_coupling_eV": 4.32, "r²SCAN_gap_with_the_coupling_eV": 4.32, "valence_top_at": "Γ", "conduction_bottom_at": "zone-boundary point k = (0, 0.5, 0.5)", "valence_spin_splitting_meV": 0, "valence_spin_splitting_coefficient_α_eV_Å": "under 0.05", "conduction_spin_splitting_meV": 0, "conduction_spin_splitting_coefficient_α_eV_Å": "under 0.05"}, "structure": {"cell": {"a": 8.692, "b": 9.303, "c": 9.453, "alpha": 65.64, "beta": 78.09, "gamma": 76.02}, "sites": [["C", "1a", 0, 0, 0], ["C", "1a", -0.0049, 0.2595, 0.3361], ["C", "1a", 0.0056, 0.1304, 0.858], ["C", "1a", 0.0764, 0.5054, 0.1304], ["C", "1a", 0.0677, 0.8232, 0.6879], ["C", "1a", 0.0967, 0.4495, 0.4019], ["C", "1a", 0.1106, 0.963, 0.1028], ["C", "1a", 0.1207, 0.2268, 0.8172], ["C", "1a", 0.1254, 0.3718, 0.6678], ["C", "1a", 0.2258, 0.0591, 0.0621], ["C", "1a", 0.2308, 0.1902, 0.9208], ["C", "1a", 0.231, 0.7371, 0.6568], ["C", "1a", 0.3523, 0.9873, 0.548], ["C", "1a", 0.3674, 0.8117, 0.6595], ["C", "1a", 0.3855, 0.7984, 0.8219], ["C", "1a", 0.4657, 0.3099, 0.1536], ["C", "1a", 0.5064, 0.7285, 0.2655], ["C", "1a", 0.4975, 0.0554, 0.5413], ["C", "1a", 0.5125, 0.5869, 0.3972], ["C", "1a", 0.5343, 0.8622, 0.8127], ["C", "1a", 0.5848, 0.1306, 0.7314], ["C", "1a", 0.6151, 0.8297, 0.232], ["C", "1a", 0.607, 0.3139, 0.0667], ["C", "1a", 0.6279, 0.5437, 0.497], ["C", "1a", 0.631, 0.3951, 0.643], ["C", "1a", 0.6976, 0.4447, 0.0269], ["C", "1a", 0.7305, 0.7868, 0.3316], ["C", "1a", 0.7374, 0.6445, 0.4629], ["C", "1a", 0.8382, 0.2954, 0.2699], ["C", "1a", 0.8553, 0.3955, 0.0944], ["C", "1a", 0.9213, 0.546, 0.061], ["C", "1a", 0.9585, 0.8702, 0.5906], ["H", "1a", 0.0467, 0.4772, 0.683], ["H", "1a", 0.0413, 0.8492, 0.7933], ["H", "1a", 0.0845, 0.1818, 0.2863], ["H", "1a", 0.1099, 0.8578, 0.2111], ["H", "1a", 0.1174, 0.6128, 0.1167], ["H", "1a", 0.1696, 0.4394, 0.0712], ["H", "1a", 0.2457, 0.3996, 0.6297], ["H", "1a", 0.2432, 0.7221, 0.5458], ["H", "1a", 0.2441, 0.0572, 0.5866], ["H", "1a", 0.3141, 0.0303, 0.1401], ["H", "1a", 0.2809, 0.8668, 0.867], ["H", "1a", 0.3209, 0.2643, 0.891], ["H", "1a", 0.3422, -0.0004, 0.4298], ["H", "1a", 0.3973, 0.6733, 0.9035], ["H", "1a", 0.4154, 0.7589, 0.1897], ["H", "1a", 0.4014, 0.2125, 0.1855], ["H", "1a", 0.4097, 0.4042, 0.1971], ["H", "1a", 0.4258, 0.5108, 0.4216], ["H", "1a", 0.477, 0.7451, 0.6184], ["H", "1a", 0.4814, 0.1835, 0.4726], ["H", "1a", 0.5473, 0.8628, 0.9245], ["H", "1a", 0.5491, 0.4175, 0.7395], ["H", "1a", 0.6025, -0.0019, 0.484], ["H", "1a", 0.6118, 0.9389, 0.1276], ["H", "1a", 0.6402, 0.7855, 0.7794], ["H", "1a", 0.6222, 0.5417, 0.0598], ["H", "1a", 0.6622, 0.221, 0.0213], ["H", "1a", 0.7501, 0.3518, 0.68], ["H", "1a", 0.7445, 0.3588, 0.3306], ["H", "1a", 0.8167, 0.864, 0.3058], ["H", "1a", 0.803, 0.1817, 0.2932], ["H", "1a", 0.8273, 0.6122, 0.5404], ["H", "1a", 0.8325, 0.6235, 0.1112], ["H", "1a", 0.8408, 0.9357, 0.6126], ["H", "1a", 0.9093, 0.9267, 0.0287], ["H", "1a", 0.9195, 0.1555, 0.7792], ["H", "1a", 0.9379, 0.3228, 0.0348], ["H", "1a", 0.9417, 0.612, 0.935], ["H", "1a", 0.9807, 0.1968, 0.4623], ["H", "1a", 0.985, 0.8449, 0.4849], ["O", "1a", 0.0733, 0.3403, 0.5503], ["O", "1a", 0.1501, 0.5709, 0.371], ["O", "1a", 0.5817, 0.2753, 0.6114], ["O", "1a", 0.6329, 0.101, 0.8551], ["N", "1a", 0.0557, 0.4063, 0.2969], ["N", "1a", 0.5281, 0.0265, 0.698], ["F", "1a", 0.2486, 0.5787, 0.7743], ["F", "1a", 0.734, 0.5118, 0.8609]], "relaxed_in": "r²SCAN+rVV10", "starting_structure": "a measured one from the Crystallography Open Database"}, "ground_state": {"method": "r²SCAN+rVV10", "program": "dft", "energy_above_hull_meV_per_atom": 181, "magnetic_order": "none"}, "notes_on_the_results": {"notes": ["Without the coupling, neither edge is a threefold level that lies clear of the other bands, so no split-off energy is given.", "Spins at the valence edge: the band's two branches lie within 1 meV of each other. Near Γ they have no splitting that is linear in k, or one with a coefficient under 0.05 eV Å.", "Spins at the conduction edge: the band's two branches lie within 1 meV of each other. Near the zone-boundary point k = (0, 0.5, 0.5) they have no splitting that is linear in k, or one with a coefficient under 0.05 eV Å.", "The remaining notes are on the crystal's structure and ground state.", "Its volume ends 6% smaller than in the measured structure from which it began. The calculation leaves out thermal and zero-point expansion."]}, "run_times": {"this_property": ["r²SCAN single point, 2 runs (80 atoms): 11 s (18 k-points) and 27 s (64 k-points) on 16 vCPUs (AMD EPYC).", "r²SCAN single point with band energies, 2 runs (80 atoms, 18 k-points): 23 s (bands at 14 k-points) and 35 s (bands at 68 k-points) on 16 vCPUs (AMD EPYC).", "r²SCAN+SOC single point with band energies (80 atoms, 18 k-points, with a search for the band edges over many further k-points): 2.3 min on 16 vCPUs (AMD EPYC).", "Together these used 62 vCPU-minutes."]}}